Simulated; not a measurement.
{"formula": "GdAuAl4Ge2", "space_group": "R-3m", "property": "Bader charges", "method": {"name": "r²SCAN, with Bader's analysis of the density", "program": "our DFT code", "known_error": "In our tests on over 100 crystals, our DFT code's and VASP's mean charges of an element differed by 0.01 e in the median, and by about 0.3 e at most, in perchlorates, where our DFT code's match a calculation with all the electrons."}, "notes": ["Sites are numbered by element in the order of the structure's list, and are given only where an element's atoms differ by 0.05 e or more.", "A Bader charge is not an oxidation state: in a salt it's usually smaller, and in an alloy it also counts how the atoms share the space.", "Our own script averages the atoms' charges, and gives any maximum of the density on a bond between two like atoms of a non-metal or metalloid to those atoms.", "Electrons between the atoms, as in an electride, count as an atom's unless the density has a maximum there.", "The values leave out spin–orbit coupling.", "The remaining notes are on the crystal's structure and ground state.", "r²SCAN can choose the wrong magnetic order in a metal."], "caution": "The crystal's structure or ground state is in some doubt; see the notes after the results.", "values": {"mean_charges_e": {"Gd": 1.55, "Au": -4.11, "Al": 1.84, "Ge": -2.41}, "charges_of_unlike_sites_e": {"Al1": 1.91, "Al2": 1.77}, "mean_basin_volumes_Å3": {"Gd": 18.9, "Au": 39.3, "Al": 8.2, "Ge": 34.2}}, "structure": {"cell": {"a": 4.212, "c": 31.13}, "sites": [["Gd", "3a", 0, 0, 0], ["Au", "3b", 0, 0, 0.5], ["Al", "6c", 0, 0, 0.1923], ["Al", "6c", 0, 0, 0.4172], ["Ge", "6c", 0, 0, 0.2769]], "relaxed_in": "r²SCAN", "starting_structure": "a calculated one from the Open Quantum Materials Database"}, "ground_state": {"method": "r²SCAN", "program": "our DFT code", "energy_above_hull_meV_per_atom": 0, "magnetic_order": "ferromagnetic", "kind_of_order_is_decided_in_this_method": false}, "notes_on_the_results": {"notes": ["The remaining notes are on the crystal's structure and ground state.", "The magnetic order is undecided, since the lowest states are too close to rank with confidence."]}, "run_times": {"this_property": ["Our DFT code, r²SCAN single point with Bader charges (8 atoms, 722 k-points, spin-polarised): 30 s on 16 vCPUs (AMD EPYC)."]}}